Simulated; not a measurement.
{"formula": "Cs2ZnPo2", "space_group": "Ibam", "property": "orbital make-up of the electronic states", "method": {"name": "r²SCAN+rVV10, with Löwdin's projections of the states", "program": "our DFT code", "known_error": "In our tests on 61 crystals, our DFT code and VASP agreed within 0.05 eV on a centre and 1 point on a share nine times in ten, but another choice of orbitals often changes a share by 10 to 60% of itself, and typically moves a centre by 0.1 eV, or by 0.3 for an early metal's d and 0.7 for a metal's p."}, "notes": ["Our DFT code projects the states on free atoms' orbitals, made orthogonal by Löwdin's method, and our own script averages over energy, so counts and shares are approximate.", "A shell's centre is the mean energy of the middle 80% of its filled states, over all its element's atoms, and its marks are the means around their 10% and 90% points. Its count includes its share of the bonds, so a formally empty shell has one too.", "In our tests against measurement (in arXiv:1505.05245 and arXiv:2007.11150), r²SCAN put the d states of Zn and Cd 1.6 to 3.2 eV too high.", "Energies are from the valence-band top, and states are counted down to −17 eV. A shell may have gaps between its marks, so its centre is a mean and needn't be a level. Weight in a distant band can pull a mark far out, and the centre too.", "The shares of the highest filled and the lowest empty state are means over any states that are degenerate with them. Those within 0.3 eV can differ, since a flatter band nearby can outweigh that state.", "The empty d shell of Cs isn't projected on, so the other atoms' shares take in part of that weight.", "These states are calculated without spin–orbit coupling, which would split Cs 5p and Po 6p.", "The remaining notes are on the crystal's structure and ground state.", "Nearly all the compounds of Po from which the hull is built are copies of like elements' compounds, so a missing competing phase is likelier than usual.", "Without spin–orbit coupling, the gap in r²SCAN+rVV10 of a compound of Pb, Bi or Po can be far wider than the real one, as it is in PbTe and Bi₂Te₃.", "With spin–orbit coupling a gap in r²SCAN+rVV10 is usually too narrow, so it needn't be nearer the real one than the gap without."], "caution": "Some of these results are doubtful; see the notes after them.", "structure": {"cell": {"a": 7.927, "b": 15.435, "c": 7.307}, "sites": [["Cs", "8j", 0.1786, 0.3576, 0], ["Zn", "4a", 0, 0, 0.25], ["Po", "8j", 0.1798, 0.1005, 0]], "relaxed_in": "r²SCAN+rVV10", "starting_structure": "a guess, made by putting other elements into another crystal's structure, with its cell estimated from like compounds, by learned potentials and a fit to DFT's volumes"}, "values": {"filled_shells": {"Cs 5p": {"electrons_per_atom": 6.0, "centre_eV": -8.67, "lower_mark_eV": -8.8, "upper_mark_eV": -8.6}, "Zn 3d": {"electrons_per_atom": 10.0, "centre_eV": -6.46, "lower_mark_eV": -6.5, "upper_mark_eV": -6.4}, "Po 6p": {"electrons_per_atom": 5.2, "centre_eV": -1.09, "lower_mark_eV": -3.3, "upper_mark_eV": -0.2}}, "shares_within_0.3_eV_of_the_valence_band_top_percent": {"Po 6p": 94, "Zn 3d": 1, "the rest": 5}, "shares_within_0.3_eV_of_the_conduction_band_bottom_percent": {"Po 6p": 12, "the rest": 88}, "shares_of_the_highest_filled_state_percent": {"Po 6p": 95, "Zn 3d": 2, "the rest": 3}, "shares_of_the_lowest_empty_state_percent": {"Po 6p": 6, "the rest": 94}}, "ground_state": {"method": "r²SCAN+rVV10", "program": "our DFT code", "energy_above_hull_meV_per_atom": 0, "magnetic_order": "none"}, "notes_on_the_results": {"notes": ["The highest energy at which Cs 5p holds most of the states is −8.46 eV, and the next band begins 1.85 eV above that.", "The rest of the states lies in shells that aren't named, such as most elements' outer s, or in no orbital, as between the atoms. At the conduction-band bottom it is so large that the named shells are a poor description. Most metals' empty p shells aren't projected on, so their neighbours' counts and shares take in part of that weight."]}, "run_times": {"this_property": ["Our DFT code, r²SCAN+rVV10 single point with density of states (10 atoms, 4×4×4 k-mesh, 9×9×9 k-mesh for the density of states): 62 s on 16 vCPUs (Intel Xeon)."]}}